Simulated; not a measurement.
{"formula": "Li3Np2ZrS6", "space_group": "C2/m", "property": "band gap", "method": {"name": "HSE06, without phonons or spin–orbit coupling", "program": "dft", "known_error": "In our tests HSE06 left no gap in two magnets that are measured to have one of about 1 eV or more."}, "notes": ["The calculation keeps the crystal's symmetry, so it could miss a gap that needs orbitals or charges to order, or atoms to pair.", "The remaining notes are on the crystal's structure and ground state.", "A partly filled 5f shell has several states in r²SCAN, and a calculation can end in one that is up to 0.1 eV per atom above the lowest, with another gap and another ranking of the magnetic orders. In our tests, r²SCAN's volumes for metals with moments on uranium, plutonium or americium ran from 6% too small to 15% too large.", "The ground state's moments on neptunium are the spins alone, without the orbital moments that spin–orbit coupling brings. The real moments on neptunium, and their order, may be quite different, and in many such metals they vanish.", "DFT can miss strong correlation in the 5f bands of neptunium, so the real states at the Fermi level may be quite different.", "r²SCAN can give a metal moments that are too large, or that the real one lacks, and can choose the wrong order."], "values": {"band_gap_eV": 0.0}, "structure": {"cell": {"a": 6.756, "b": 11.638, "c": 6.581, "beta": 109.36}, "sites": [["Li", "2a", 0, 0, 0], ["Li", "4g", 0, 0.3457, 0], ["Np", "4h", 0, 0.1711, 0.5], ["Zr", "2d", 0, 0.5, 0.5], ["S", "4i", 0.2665, 0, 0.747], ["S", "8j", 0.2434, 0.3436, 0.7556]], "relaxed_in": "r²SCAN", "starting_structure": "a calculated one from the Alexandria database"}, "ground_state": {"method": "r²SCAN", "program": "dft", "energy_above_hull_meV_per_atom": 49, "band_gap_eV": 0.0, "band_gap_with_spin_orbit_eV": 0.0, "magnetic_order": "antiferromagnetic"}, "run_times": {"this_property": ["HSE06 single point with band energies, 2 runs (24 atoms, 32 k-points, bands at 8 k-points, spin-polarised): 18 to 31 min each on 32 vCPUs (Intel Xeon).", "PBEsol+U single point, 3 runs (24 atoms, 9 k-points, spin-polarised): 25 s to 4.2 min each on 4 vCPUs (Intel Xeon), summing to 5.1 min.", "PBEsol+U search for the lowest filling of the orbitals (24 atoms, 9 k-points, spin-polarised, light settings): 93 s on 4 vCPUs (Intel Xeon).", "Together these used 26 vCPU-hours."]}}